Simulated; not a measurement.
{"formula": "Ba4InGa", "space_group": "P4/mmm", "property": "orbital make-up of the electronic states", "method": {"name": "r²SCAN+rVV10, with Löwdin's projections of the states", "program": "our DFT code", "known_error": "In our tests on 61 crystals, our DFT code and VASP agreed within 0.05 eV on a centre and 1 point on a share nine times in ten, but another choice of orbitals often changes a share by 10 to 60% of itself, and typically moves a centre by 0.1 eV, or by 0.3 for an early metal's d and 0.7 for a metal's p."}, "notes": ["Our DFT code projects the states on free atoms' orbitals, made orthogonal by Löwdin's method, and our own script averages over energy, so counts and shares are approximate."], "caution": "The crystal's structure or ground state is in some doubt; see the notes after the results.", "values": {"filled_shells": null, "shares_at_the_fermi_level_percent": null}, "structure": {"cell": {"a": 4.198, "c": 15.289}, "sites": [["Ba", "2g", 0, 0, 0.3808], ["Ba", "2h", 0.5, 0.5, 0.1329], ["In", "1a", 0, 0, 0], ["Ga", "1d", 0.5, 0.5, 0.5]], "relaxed_in": "r²SCAN+rVV10", "starting_structure": "a calculated one from the Alexandria database"}, "ground_state": {"method": "r²SCAN+rVV10", "program": "our DFT code", "energy_above_hull_meV_per_atom": 45, "magnetic_order": "antiferromagnetic"}, "notes_on_the_results": {"notes": ["A run for this analysis departs from the ground state's: a moment differs by 0.23 μB. So one of the two isn't converged, or they are in different states. For that reason its figures, which follow, don't count as the crystal's values. Filled states per atom, of the shells that this analysis covers, with their centre, and in brackets their mean energies around the 10% and the 90% mark: Ba 5p, 6.0 electrons at −14.37 eV (−14.78 to −14.05); In 5s, 1.7 electrons at −5.11 eV (−5.74 to −3.18); In 5p, 3.0 electrons at −1.08 eV (−4.55 to −0.31); Ga 4s, 1.8 electrons at −5.59 eV (−6.04 to −4.19); Ga 4p, 2.9 electrons at −1.00 eV (−4.21 to −0.30). Energies are from the Fermi level, and states are counted down to −17 eV. A shell may have gaps between its marks, and a little weight in a distant band can pull either one far out.", "A run for this analysis departs from the ground state's: a moment differs by 0.23 μB. So one of the two isn't converged, or they are in different states. For that reason its figures, which follow, don't count as the crystal's values. States at the Fermi level, per eV and per atom of each element: Ba 5d 0.474, In 5s 0.047, In 5p 0.544, Ga 4s 0.037 and Ga 4p 0.525. So the states there are 53% Ba 5d, 1% In 5s, 15% In 5p, 1% Ga 4s, 15% Ga 4p and 15% in other orbitals. The d shell of Ba is wide enough to take in part of its neighbours' states, so its share can be too high. All the states, of both spins, per eV and atom: 0.598 at the Fermi level. Below it they average 0.670 over 0.3 eV and 0.925 over 1.5 eV, and above it 0.866 and 1.233. Within 1.5 eV of the Fermi level, and averaged over about 0.1 eV, that density is highest (2.02) at +1.25 eV. It is lowest (0.60) at the Fermi level.", "The remaining notes are on the crystal's structure and ground state.", "DFT often gives a metal weak moments that the real one lacks, so this one's may not be real."]}, "run_times": {"this_property": ["Our DFT code, r²SCAN+rVV10 single point with density of states, 8 runs (12 atoms, 605-point k-mesh for the density of states, spin-polarised): from 57 s (108 k-points) to 97 s (324 k-points) on 16 vCPUs (AMD EPYC), summing to 10 min.", "Of these, the runs added for the analysis of the shells (methods run: r²SCAN+rVV10) used 82 vCPU-minutes.", "Of these, the runs added for the analysis of the Fermi level (methods run: r²SCAN+rVV10) used 82 vCPU-minutes.", "A calculation may also rest on runs that weren't added for it."]}}